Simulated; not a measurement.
{"material": "an amorphous solid of 98.0% SnO₂, 2.0% Sb₂O₅ by moles", "nominal_atomic_percent": {"O": 66.89, "Sb": 1.32, "Sn": 31.79}, "how_its_cells_were_made": "The learned potential PET-MAD-S 1.6 cooled 6 melts of about 100 atoms (starting temperature 3300 to 3600 K) at 72 to 80 K/ps, with its pressure corrected to DFT's, to 45% of their starting temperature, and then to 300 K in a few ps. VASP, in r²SCAN+rVV10 without spin, then relaxed each glass's atoms and volume at 0 K. Springs kept the hot anions from pairing. So fast a quench leaves more disorder than a real glass has, and the composition may really crystallise or unmix.", "cell": "Number 2 of 6. One cell's values scatter about the glass's.", "atoms_in_the_cell": {"O": 66, "Sn": 33}, "structure": {"method": "A learned potential's quench, last relaxed in r²SCAN+rVV10 by our DFT code.", "cubic_cell_side_angstrom": 10.753, "positions_angstrom": {"O": [[7.35, 1.3, 0.38], [9.21, 10.59, 1.46], [2.45, 9.59, 9.56], [6.35, 9.64, 2.13], [4.35, 0.94, 8.21], [0.62, 7.14, 3.27], [1.87, 1.86, 9.44], [3.86, 3.37, 3.65], [9.84, 0.3, 8.16], [9.1, 3.39, 6.67], [0.17, 10.59, 10.42], [8.62, 8.12, 4.53], [3.64, 4.14, 8.93], [6.37, 6.76, 3.18], [5.33, 6.92, 6.27], [7.86, 0.37, 4.03], [2.7, 9.16, 4.52], [3.79, 3.02, 1.09], [8.28, 9.23, 9.53], [2.33, 6.87, 1.09], [3.2, 5.77, 6.86], [4.14, 8.63, 2.35], [6.44, 1.5, 6.1], [9.91, 1.21, 5.63], [4.32, 0.65, 0.15], [7.52, 1.5, 8.68], [0.33, 4.32, 8.65], [5.66, 1.37, 2.93], [6.38, 3.88, 3.42], [1.41, 9.13, 1.43], [10.19, 4.34, 0.89], [3.69, 9.29, 7.1], [4.82, 5.77, 1.09], [8.45, 4.95, 9.38], [5.67, 3.28, 10.27], [1.34, 4.17, 6.03], [0.89, 1.99, 1.35], [9.09, 3.0, 3.65], [7.5, 4.18, 1.01], [1.91, 4.52, 0.34], [6.72, 4.18, 7.72], [0.28, 10.37, 3.68], [3.36, 6.57, 4.19], [10.49, 6.92, 0.31], [9.53, 2.31, 10.07], [2.81, 0.53, 2.85], [4.54, 3.86, 5.93], [1.44, 7.1, 6.08], [5.62, 9.32, 4.93], [7.81, 7.33, 7.7], [10.05, 6.34, 7.08], [7.6, 5.67, 5.39], [1.65, 4.47, 3.09], [2.12, 6.72, 9.18], [5.12, 6.37, 9.05], [5.94, 9.58, 8.3], [1.37, 2.16, 4.29], [9.02, 6.11, 2.39], [4.12, 0.76, 5.08], [7.28, 7.14, 0.24], [0.3, 8.7, 8.59], [10.06, 5.18, 4.62], [1.69, 0.56, 6.76], [10.44, 8.98, 6.02], [8.04, 10.11, 6.54], [5.12, 8.47, 10.54]], "Sn": [[4.98, 5.06, 7.52], [0.55, 3.23, 10.27], [8.91, 0.34, 10.09], [0.68, 5.64, 1.76], [9.25, 8.94, 7.75], [2.37, 7.97, 2.86], [8.25, 4.79, 3.62], [1.12, 0.07, 8.56], [1.16, 8.17, 10.35], [8.39, 1.44, 6.92], [7.46, 0.56, 2.18], [0.44, 0.07, 1.68], [8.76, 5.78, 0.45], [10.5, 3.16, 5.09], [8.39, 5.22, 7.3], [1.23, 5.65, 7.58], [9.31, 10.13, 4.8], [2.4, 2.6, 2.5], [6.57, 7.86, 9.2], [5.22, 10.59, 6.62], [10.41, 7.09, 5.1], [3.4, 7.71, 5.97], [2.89, 4.71, 4.87], [6.73, 7.51, 4.97], [3.92, 2.27, 9.79], [4.37, 10.04, 9.51], [5.41, 2.51, 4.68], [3.43, 5.67, 10.34], [5.8, 7.71, 1.56], [7.61, 3.12, 9.9], [1.94, 0.29, 4.86], [4.68, 10.34, 3.28], [5.55, 3.92, 1.53]]}}, "density": {"method": "The volume that VASP's r²SCAN+rVV10 gave after the learned potential's quench.", "known_error": "It was 4% from the measured density (root mean square) in 45 oxide glasses and dense films.", "g_per_cm3": 6.64}, "thermal_conductivity": {"method": "Calculated by the harmonic theory of Allen and Feldman, in r²SCAN+rVV10 without spin, by our plane-wave PAW DFT code. That relaxed the cell's atoms again at its volume, to 0.003 eV/Å, and found its force constants by perturbation theory, at 500 eV and Γ. They were interpolated to 4×4×4 wavevectors, with the long-ranged forces of the Born charges. A mode's diffusivity sums its couplings to the others by the heat flux, and we gave that sum's delta function a Gaussian's standard deviation of 1.1 meV, which is four spacings of the lower half of the modes. The modes have Bose–Einstein statistics, and the structure is frozen at every temperature. Anharmonicity, the long free paths of sound waves, any electrons' heat and a film's interfaces are left out.", "known_error": "It usually reads low, and it failed its check on films. For about 55 bulk oxide glasses at room temperature, it gave a median 0.8 of the measured value, and 0.65 to 1.1 for eight in ten. About a quarter of those were measured as diffusivities, which we multiplied by our own heat capacities. For 19 oxide and nitride films the median was 0.8 too, but that range was 0.5 to 1.6, and it predicted the changes between one laboratory's films no better than assuming none. In–Zn and In–Ga–Zn oxides read 0.45 to 0.75, and no oxide of Hf or Zr could be checked. Other temperatures are nearly unchecked, and the cold values can be much lower still, as Si₃N₄'s was at 100 K.", "at_300_k_w_per_m_k": 0.832, "along_x_y_and_z_at_300_k_w_per_m_k": [0.873, 0.786, 0.837], "by_temperature_w_per_m_k": {"100 K": 0.433, "150 K": 0.587, "200 K": 0.698, "250 K": 0.776, "300 K": 0.832, "400 K": 0.901, "500 K": 0.939, "600 K": 0.962}}, "dielectric_response": {"method": "Perturbation theory in r²SCAN+rVV10 by our DFT code, on a shifted 2×2×2 mesh, with the ions' part from the harmonic modes at Γ. One soft mode can dominate that part in a cell.", "known_error": "These weren't themselves checked against measurements. In 356 oxide cells both constants were a median 2% above those of a method in VASP, whose static constant erred by about 25% against measured oxides. That one was 1.6 to 1.8 times too high for five of nine films with much La or Zr, and only 0.4 to 0.6 of the four highest measured constants, those of Nb₂O₅, SrTa₂O₆, LaLuO₃ and a bismuth borate.", "electronic_dielectric_constant": 4.36, "static_dielectric_constant": 14.8, "mean_born_charges_e": {"O": -2.1, "Sn": 4.2}}, "run_times": ["r²SCAN+rVV10 relaxation, perturbation theory with a field and Allen–Feldman sums in our DFT code (99 atoms): 810 s on 16 vCPUs (Intel Xeon)."]}